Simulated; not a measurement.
{"series": "one dangling bond's passivants (at H205, a dangling bond on O, backed by one Hf) in a stack of amorphous HfO₂ on monolayer WSe₂, by the passivant", "what_changes": "the passivant", "about": "These values are gathered from the members' own records, and the series may have further members that aren't given here. A pair of members is compared in the methods that have both. The methods disagree on it if two put it in opposite orders, each by more than any stated margin, and it's otherwise too close to tell if one is within that margin. Signs are counted likewise. A percentage is null where the mean size is within the margin. Agreement between methods doesn't show that they're right.", "quantities": [{"quantity": "the energy that passivation takes up, in eV, with atoms exchanged with their elements and the Fermi level at mid-gap in monolayer WSe₂", "methods_and_checks": ["Plane-wave PAW DFT, with waves that fade out about a cutoff of 510 eV and end at 561, the one k-point (¼, ¼, ¼) and 0.01 eV of Gaussian smearing. The meta-GGA r²SCAN and the screened hybrid HSE06 each relaxed all the atoms, at a fixed lattice. In this stack r²SCAN has rVV10 and HSE06 has D3(BJ), and the others have no dispersion. In the model that corrects for periodic images, the sheet has its bulk crystal's permittivities over one layer's spacing, and a further 0.6 Å of vacuum, with smoothed edges, parts it from the insulator on each side. That width was fitted to the far atoms' potentials in 58 charged states of such stacks with glasses, and in five with h-BN. The learned potential PET-MAD proposed the forms. Each defect is in its lowest held charge, and a group such as OH is whole unless a note says otherwise. A layer's band edges are calculated apart, in the same functional on a k-mesh, and lined up by the potential at its inner atoms. They are the bulk material's, and lack a thin layer's confinement, though a monolayer's are those of the lone sheet. A crystal's have r²SCAN's shift from spin–orbit coupling, which nothing else has, and a glass's lie in the tails of its bands. Against 10 measured activation energies of H₂'s reaction with dangling bonds and of the H's loss, with zero-point terms, HSE06 was 0.35 eV off on average (16% of their size). That missed our marks, but beat predicting no change between like cases. The others' mean misses were: HISS 0.36 eV (17%), r²SCAN 0.39 eV (18%). At the Si and Ge of a channel, its barriers counted from H₂ in the gas were on average 0.33 eV too low (21%), and its energies to free an H atom 0.48 eV too high (18%). Some of the measured barriers count from H₂ dissolved in the oxide, which could move that first error by 0.1 eV (6%) either way. Those are all in Si, SiGe, SiC or SiO₂, and no other material's, passivant's or step's energy was checked. r²SCAN's anharmonic X–H stretches were on average 2.6% from 12 measured ones, some of them on free surfaces. That failed our check, as it did no better between like cases than predicting no change. Against 10 measured levels of dangling bonds at Si and SiC under SiO₂, HSE06 was 0.58 eV off on average (28% of the gap). That failed our check, as it did no better between like cases than predicting no change. On Si its +1/0 levels were on average 0.31 eV too low (28%), and its 0/−1 levels 0.13 eV too high (12%). On SiC those of a C adatom over a second-layer C, which may not be the measured centre, were 2.01 eV too high (62%). Against 46 measured levels of main-group defects in bulk crystals, placed in the middle of such stacks' channels, HSE06 gave a value for 43, and was 0.13 eV off on average (7% of the gap). That missed our marks, but beat predicting no change between like cases. Against 24 measured levels of transition metals placed likewise, HSE06 was 0.18 eV off on average (13% of the gap). That passed our check. Against 9 measured levels in insulators, which are less surely assigned, HSE06 gave a value for 7, and was 0.54 eV off on average (8% of the insulator's calculated gap), mostly too low. That missed our marks, but beat predicting no change between like cases. Against 36 measured valence offsets at insulators, HSE06 was 0.73 eV off on average (36% of their size), mostly too low. That missed our marks, but beat predicting no change between like cases. HSE06's isotropic hyperfine couplings were a median of 22% from 9 measured ones. That missed our marks, but beat predicting no change between like cases."], "members": [{"member": "Cl in place of the O", "note": "At mid-gap HSE06 has the charge −1 when bare, and 0 with the passivant. Bare: In charge 0 the atoms ended in different forms in HSE06 and r²SCAN, so part of their difference is one of structure. Bare: In HSE06's charge +1 the whole sheet has slid along the film, as only so small a cell allows. That is in its energy. ", "HSE06": -0.88, "HISS": -0.65, "r²SCAN": -0.55}, {"member": "F in place of the O", "note": "At mid-gap HSE06 has the charge −1 when bare, and 0 with the passivant. Bare: In charge 0 the atoms ended in different forms in HSE06 and r²SCAN, so part of their difference is one of structure. Bare: In HSE06's charge +1 the whole sheet has slid along the film, as only so small a cell allows. That is in its energy. ", "HSE06": -2.89, "HISS": -3.18, "r²SCAN": -2.76}, {"member": "H", "note": "At mid-gap HSE06 has the charge −1 when bare, and 0 with the passivant. Bare: In charge 0 the atoms ended in different forms in HSE06 and r²SCAN, so part of their difference is one of structure. Bare: In HSE06's charge +1 the whole sheet has slid along the film, as only so small a cell allows. That is in its energy. ", "HSE06": -2.23, "HISS": -2.38, "r²SCAN": -2.02}], "agreement": {"margin": 0.05, "all methods": {"on_each_member's_sign": {"agree": 3, "disagree": 0}, "on_each_pair's_order": {"agree": 3, "disagree": 0}}, "HISS against HSE06": {"on_each_member's_sign": {"agree": 3, "disagree": 0}, "on_each_pair's_order": {"agree": 3, "disagree": 0}, "mean_difference": -0.07, "mean_absolute_difference_as_percent_of_the_mean_size": 11.2, "mean_absolute_difference_in_changes_between_members_as_percent_of_their_mean_size": 25.9}, "r²SCAN against HSE06": {"on_each_member's_sign": {"agree": 3, "disagree": 0}, "on_each_pair's_order": {"agree": 3, "disagree": 0}, "mean_difference": 0.223, "mean_absolute_difference_as_percent_of_the_mean_size": 11.2, "mean_absolute_difference_in_changes_between_members_as_percent_of_their_mean_size": 10.0}}}]}